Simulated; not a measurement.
{"formula": "Mg2Pd2Pt3", "space_group": "C2/m", "property": "optical response and colour of a metal", "method": {"name": "r²SCAN", "program": "dft", "known_error": "In our tests on 21 metals, its reflectance near 633 nm missed the measured one by 4 percentage points in the median, but by 19 to 28 in copper, TiN and AuAl₂, and in an earlier test by 38 in VN."}, "notes": ["The spectrum is that of independent particles, without local fields or spin–orbit coupling. The free electrons' damping isn't calculated, but taken as 0.1 eV. The transitions between bands are smeared by 0.1 eV, and their lifetimes, which would smooth peaks and dips, are left out.", "A reflectance is a flat surface's at normal incidence, and the colour is that of its mirror reflection in daylight. They and ε are means over polarisations. The film is free-standing and has that mean ε, and the sunlight is AM1.5G. The sphere is far smaller than the wavelength, and a value for a range is a mean over photon energy.", "The lowest plasmon is taken as the first energy at which ε₁ rises through zero with an ε₂ under 2, or under 5 if that zero is sharp."], "values": {"unscreened_plasma_energy_of_free_electrons_eV": 3.28, "least_unscreened_plasma_energy_over_polarisations_eV": 3.07, "polarisation_of_plasmon_and_onset": "in the direction in which the crystal conducts best", "lowest_plasmon_eV": null, "interband_onset_eV": null, "reflectance_percent": {"450 nm": 59, "550 nm": 62, "633 nm": 64, "650 nm": 64}, "permittivity_at_633_nm": {"ε1": -8.4, "ε2": 24}, "interband_ε2": {"0.5 eV": 79, "0.75 eV": 57, "1 eV": 48, "1.25 eV": 42, "1.5 eV": 36, "2 eV": 23, "3 eV": 12, "5 eV": 5.4}, "plasmonic_quality_−ε1/ε2_at_633_nm": 0.35, "colour_CIELAB": {"L*": 83, "a*": 1, "b*": 3, "C*": 3}, "sunlight_absorbed_by_an_opaque_piece_percent": 36, "daylight_through_a_10_nm_film_percent": 21, "width_of_hyperbolic_range_eV": 0.0, "absorption_of_a_small_sphere_in_water_um2_per_um3": {"400 to 700 nm": 16, "700 to 1350 nm": 3.8}, "mean_interband_ε2_from_800_to_2500_nm": 50}, "structure": {"cell": {"a": 8.629, "b": 4.011, "c": 6.307, "beta": 99.97}, "sites": [["Mg", "4i", 0.2945, 0, 0.8437], ["Pd", "4i", 0.4192, 0, 0.2797], ["Pt", "2a", 0, 0, 0], ["Pt", "4i", 0.1382, 0, 0.4276]], "relaxed_in": "r²SCAN", "starting_structure": "a calculated one from the Alexandria database"}, "ground_state": {"method": "r²SCAN", "program": "dft", "energy_above_hull_meV_per_atom": 51, "magnetic_order": "none"}, "notes_on_the_results": {"notes": ["The free electrons' plasma energy is 3.28 eV (3.5 at 21° from a, 3.2 at 11° from c and 3.1 along b). The plasmon is given for light polarised in the direction in which the crystal conducts best. That polarisation's ε₁ first rises through zero at 7.77 eV, but with an ε₂ of 3.2 that is too damped to count as a plasmon. With such a loss a zero counts only if its width is under a fifth of its energy, and this one's width is 7.57 eV. That polarisation has no plasmon up to 24 eV.", "For light polarised in the direction in which the crystal conducts best, the ε₂ of the transitions between bands is already over 1 at 0.3 eV, the lowest energy that is looked at, so no onset is given.", "At 633 nm, depending on the polarisation, the reflectance runs from 62 to 67%, a contrast of 5 points.", "The absorption of a small sphere of it in water has no strong, clear peak between 0.5 and 5 eV, but rises to 77 μm² per μm³ by 5 eV. The sphere's plasmon needs ε₁ near −3.5 and a small ε₂.", "From 7.14 eV to 7.80 eV, ε₁ is negative for one polarisation and positive for another, and that is the widest of several such stretches. But to count as hyperbolic it has to be larger in size than ε₂ in both, and no such range is 0.05 eV wide. Within that stretch it comes nearest at 7.31 eV, where ε is −0.21 + 3.5i at 41° from c and 0.21 + 3.4i along b."]}, "run_times": {"this_property": ["r²SCAN single point with independent-particle optics (7 atoms, 576 k-points, 115 bands, k·p interpolation between the k-points): 2.1 min on 4 vCPUs (AMD EPYC)."]}}